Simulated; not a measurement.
{"formula": "YCr2Si2", "space_group": "I4/mmm", "property": "magnetocrystalline anisotropy and orbital moments", "method": {"name": "r²SCAN with spin–orbit coupling, in the projected form, by second variation, summed by tetrahedra", "program": "dft", "known_error": "On 20 ferromagnetic metals in our tests, given their measured structures and orders, it had the measured easy direction for 16 and the anisotropy constant within a factor of two for 10, but another order can reverse its sign. r²SCAN has no unique form for spins that can tilt. On 60 random magnets with small cells, in the DFT code but with smearing, older PAW data and coarser k-meshes, the spin–orbit part in its multicollinear form, which we trust less, differed from the projected form's by a median of 21%, and had the other sign for 6. In the projected form, second variation came within 10% of self-consistent runs for 56 of the 58 of those that had both."}, "notes": ["In the calculated order, spins are opposed in all of the Cr–Cr pairs at 2.82 Å and in none at 3.98 Å. The real crystal's pattern can be another.", "The anisotropy is for 0 K, and includes the dipolar energy. We haven't tested the orbital moments against measurements.", "The remaining notes are on the crystal's structure and ground state.", "r²SCAN can give a metal moments that are too large, or that the real one lacks, and can choose the wrong order.", "r²SCAN's large moments on Cr made several metals' volumes over 5% too large in our tests."], "structure": {"cell": {"a": 3.981, "c": 10.702}, "sites": [["Y", "2a", 0, 0, 0], ["Cr", "4d", 0, 0.5, 0.25], ["Si", "4e", 0, 0, 0.3886]], "relaxed_in": "r²SCAN", "starting_structure": "a calculated one from the Materials Project"}, "values": {"anisotropy_constant_MJ_per_m3": 0.13, "anisotropy_energy_meV_per_magnetic_atom": 0.035, "easy_axis": "c", "direction_is_clear_of_the_k_point_error": true, "orbital_moments_μB": {"spins along c": {"Cr": -0.011}, "spins along a": {"Cr": -0.012}}}, "ground_state": {"method": "r²SCAN", "program": "dft", "energy_above_hull_meV_per_atom": 0, "magnetic_order": "antiferromagnetic"}, "notes_on_the_results": {"notes": ["Spin–orbit coupling is added to the collinear state by second variation. In r²SCAN the spin moments within atomic spheres are Cr ±2.88 μB.", "The easy axis is c. Spins at right angles to it, along a, cost 0.0350 meV per magnetic atom more, so K = 0.132 MJ/m³, to within about 0.001 from the k-points and how they are summed.", "In meV per magnetic atom, the energy along a less that along c is made of −0.013 from spin–orbit coupling in second variation with smearing, +0.001 from removing the smearing and +0.048 from the dipolar fields between the atoms (without a sample's shape). Half the change in each element's spin–orbit energy is Y +0.011, Cr −0.025, Si +0.000. That splits what two elements cause together equally between them, and would add up to the first part if second order were exact.", "Orbital moments are means over a site's atoms, projected on orthogonalised (Löwdin) atomic orbitals, in second variation, and positive where parallel to the atom's spin.", "The dipolar part is summed over the spin density of the run without spin–orbit coupling. It leaves out each atom's field on itself, taking an atom to be all the points that lie nearest to it. With touching spheres as the atoms, it would be +0.050 meV per magnetic atom, in place of +0.048.", "In its projected form, r²SCAN sees the spin density only along the direction that is being tested, so a tilt of the spins away from that direction has no exchange field.", "The finest k-mesh has 4,096 points. The directions' energies are summed on it by tetrahedra, which have no smearing but converge more slowly with the k-mesh. The density, the spin and orbital moments and the elements' shares have a Gaussian smearing of 0.1 eV. The PAW data and the cutoff, of 528 eV, are the defaults of the DFT code."]}, "run_times": {"this_property": ["r²SCAN single point (5 atoms, 512 k-points, spin-polarised): 24 s on 4 vCPUs (Intel Xeon).", "NumPy and SciPy, dipolar sum over the spin density: 4 s on 4 vCPUs (Intel Xeon).", "r²SCAN single point with force-theorem magnetic anisotropy, continued from the converged state, 2 runs (5 atoms, 512 k-points, spin-polarised): 54 s and 2.9 min (4,096-point k-mesh for the non-self-consistent bands) on 4 vCPUs (Intel Xeon).", "Together these used 17 vCPU-minutes."]}}